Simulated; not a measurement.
{"material": "amorphous Ge₆Se₅₇Te₃₇", "nominal_atomic_percent": {"Ge": 6.0, "Se": 57.0, "Te": 37.0}, "how_its_cells_were_made": "A learned potential (a NEP) cooled 6 melts of about 100 atoms (starting temperature 1200 K) at 0.7 K/ps, under 0.3 GPa, and another, PET-MAD, annealed them. VASP, in r²SCAN+rVV10 without spin, then relaxed each glass's atoms and volume at 0 K. The melts were cooled under a load, which was chosen to bring six trial glasses near their measured densities. So fast a quench leaves more disorder than a real glass has, and the composition may really crystallise or unmix.", "cell": "Number 5 of 5. One cell's values scatter about the glass's.", "atoms_in_the_cell": {"Ge": 6, "Se": 57, "Te": 37}, "structure": {"method": "A learned potential's quench, last relaxed in r²SCAN+rVV10 by our DFT code.", "cubic_cell_side_angstrom": 14.767, "positions_angstrom": {"Ge": [[9.64, 0.71, 10.25], [0.41, 0.14, 10.23], [11.49, 14.14, 0.93], [1.08, 0.89, 13.55], [3.02, 2.16, 0.88], [10.61, 3.74, 10.13]], "Se": [[1.33, 10.67, 9.48], [8.44, 2.78, 10.38], [5.86, 3.61, 12.96], [2.03, 0.06, 8.47], [1.55, 0.26, 1.03], [3.72, 0.5, 10.14], [8.85, 8.19, 14.66], [6.02, 6.81, 4.64], [13.66, 3.75, 7.01], [9.52, 8.66, 12.48], [4.54, 8.54, 4.1], [12.03, 6.18, 1.74], [11.47, 10.73, 5.07], [9.79, 9.15, 5.4], [9.68, 14.03, 12.13], [6.91, 9.21, 10.72], [2.61, 11.97, 14.7], [3.1, 13.05, 4.07], [1.86, 8.39, 14.22], [3.34, 7.51, 2.33], [5.13, 6.74, 13.11], [2.64, 2.67, 13.35], [7.91, 9.85, 2.7], [10.76, 1.21, 14.33], [6.83, 11.61, 3.85], [11.06, 10.49, 12.69], [5.17, 1.79, 8.73], [11.75, 9.99, 1.51], [13.16, 12.97, 14.37], [10.14, 2.18, 6.58], [11.77, 1.68, 9.79], [7.53, 4.18, 14.58], [1.98, 11.0, 3.87], [6.79, 12.9, 10.64], [3.17, 10.11, 13.37], [13.72, 1.66, 12.87], [9.41, 4.71, 4.38], [10.83, 4.78, 12.27], [3.37, 1.64, 5.19], [0.08, 2.45, 10.82], [4.78, 14.74, 13.41], [9.67, 12.6, 1.01], [13.89, 7.67, 7.85], [5.25, 1.65, 1.57], [13.73, 2.29, 1.75], [10.8, 5.15, 8.18], [6.42, 1.39, 12.39], [2.42, 3.9, 2.38], [8.51, 13.13, 4.74], [13.21, 13.73, 9.69], [0.11, 8.63, 12.55], [0.63, 6.48, 5.07], [10.41, 14.62, 6.6], [13.21, 7.53, 13.77], [1.48, 13.81, 12.08], [14.55, 12.26, 6.54], [12.29, 14.73, 3.01]], "Te": [[6.19, 12.54, 13.53], [13.98, 11.35, 1.36], [4.81, 12.16, 1.26], [10.81, 2.48, 3.98], [10.16, 11.78, 10.67], [8.21, 0.66, 3.54], [0.19, 4.59, 1.25], [6.95, 4.25, 7.18], [5.26, 0.53, 6.55], [10.49, 9.06, 9.05], [1.51, 10.38, 6.37], [0.87, 7.87, 2.97], [13.87, 11.18, 10.36], [11.39, 3.18, 1.05], [1.42, 0.03, 5.05], [4.85, 5.97, 7.02], [6.85, 6.7, 11.21], [12.37, 11.2, 7.54], [8.52, 13.98, 8.39], [8.55, 6.32, 8.25], [4.44, 12.46, 9.87], [1.21, 3.78, 8.15], [12.28, 8.24, 3.26], [1.34, 6.57, 8.74], [5.81, 10.44, 6.61], [12.82, 8.01, 10.12], [4.83, 9.57, 9.22], [5.49, 3.48, 3.34], [13.28, 5.06, 12.98], [2.94, 6.63, 11.66], [14.19, 4.16, 4.52], [6.65, 9.62, 0.41], [3.88, 4.85, 9.76], [7.77, 14.26, 1.02], [9.4, 5.85, 2.11], [6.3, 5.5, 1.62], [8.48, 10.73, 7.11]]}}, "density": {"method": "The volume that VASP's r²SCAN+rVV10 gave after the learned potential's quench.", "known_error": "It was about 4% under the measured density in 32 chalcogenide glasses and films.", "g_per_cm3": 4.98}, "thermal_conductivity": {"method": "Calculated by the harmonic theory of Allen and Feldman, in r²SCAN+rVV10 without spin, by our plane-wave PAW DFT code. That relaxed the cell's atoms again at its volume, to 0.003 eV/Å, and found its force constants by perturbation theory, at 300 eV and Γ. They were interpolated to 4×4×4 wavevectors. The long-ranged forces of the Born charges are left out in this cell, where the filled and empty levels at that k-point, which may be a defect's, lie within 0.5 eV, and the levels there are smeared by 0.05 eV. A mode's diffusivity sums its couplings to the others by the heat flux, and we gave that sum's delta function a Gaussian's standard deviation of 0.3 meV, which is four spacings of the lower half of the modes. The modes have Bose–Einstein statistics, and the structure is frozen at every temperature. Anharmonicity, the long free paths of sound waves, any electrons' heat and a film's interfaces are left out.", "known_error": "It usually reads low, and it failed its check on changes. For about 35 chalcogenide glasses and films at room temperature, it gave a median of about 0.75 of the measured value, and 0.6 to 1.15 for eight in ten. Most bulk selenides read about 0.7, as did Ge₂Sb₂Te₅, the best-measured film, while one laboratory's films and two Te-rich glasses mostly read high. It followed the changes among bulk Ge–Ga–Se glasses, but among like tellurides it did worse than assuming none. Other temperatures are unchecked, and many such glasses soften or crystallise below 600 K.", "cautions": ["Some of these results are doubtful; see the notes after them."], "at_300_k_w_per_m_k": 0.143, "along_x_y_and_z_at_300_k_w_per_m_k": [0.143, 0.138, 0.149], "by_temperature_w_per_m_k": {"100 K": 0.135, "150 K": 0.14, "200 K": 0.142, "250 K": 0.143, "300 K": 0.143, "400 K": 0.144, "500 K": 0.144, "600 K": 0.144}, "notes_on_the_results": {"cautions": ["In this cell, some interpolated modes away from Γ are imaginary, and are left out."]}}, "notes_on_the_results": {"remarks": ["One melt gave no relaxation. The relaxation stalled."]}, "run_times": ["r²SCAN+rVV10 relaxation, perturbation theory and Allen–Feldman sums in our DFT code (100 atoms): 2,865 s on 16 vCPUs (AMD EPYC)."]}